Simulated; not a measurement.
{"material": "amorphous B₀.₉Si₀.₁O₁.₅₅ on 4H-SiC", "family": "amorphous insulators on GaN and silicon carbide", "design": {"channel": "4H-SiC", "host": "B", "guest": "Si", "share": 0.1, "nitrogen": 0}, "what": "one cell of amorphous B₀.₉Si₀.₁O₁.₅₅", "formula": "B46O79Si5", "method": "Quenched from the melt with the learned potential PET-MAD, which also gave the vibrations, and relaxed with its cell in r²SCAN (our DFT code). The gap with vibrations is from one snapshot, so its difference from the gap at rest is noisy. A gap is at Γ. It passes over one filled level for every 20 anions, and up to as many empty ones that are spread over fewer than ten atoms. The optical permittivity is from r²SCAN in VASP.", "check_against_measurements": {"summary": "Barriers for holes were compared with 18 photoemission values from three groups, mostly of simple oxides on GaN. A change of insulator within one group's values was 0.63 eV off, against 1.03 eV for predicting no change, but among the metal oxides alone it was hardly better than predicting no change. Barriers for electrons failed the same check (1.6 eV off, no better than no change), and oxynitrides, the interface's own dipole and the other properties are unchecked.", "properties": {"barrier for holes": {"bar": "missed, with an error in a change of 0.63 eV, where 0.5 was allowed and predicting no change gives 1.03", "least_change_taken_as_resolved": "0.65 eV"}}, "failed": {"barrier for electrons": "an error in a change of 1.63 eV, against a bar of 0.50 and 1.60 for predicting no change"}}, "known_limit": "Against 12 measured cases on GaN and SiC, ten of this method's conduction edges were within about 0.8 eV, as often high as low. MgO's was about 3 eV too low, and that of an oxide of Al and Ti 1.5 eV too high. So a change in the barrier for electrons between insulators was no better than predicting none.", "caveats": ["By our own rule, a cell is partly crystallised if its cations' strongest Bragg peak is over half a perfect crystal's. Glassy ones have 0.15 to 0.4 of it, and some lie between.", "The hybrid's gaps of these glasses can miss those of real films by about 2 eV either way. Silica's is 9.9 eV against a measured 8.9 (Afanas'ev and Stesmans, 2000), and MgO's barriers on GaN are 2.3 eV for holes and 0.1 for electrons, against a measured 1.2 and 2.8 (Supardan and colleagues, 2019)."], "quench_ps": 13.8, "partly_crystallised": false, "density_g_cm3": 1.553, "optical_permittivity_zz": 1.894, "gap_ev": {"r2scan": 6.585, "hse06": 7.601, "dielectric_dependent_pbe0": 11.136, "dielectric_dependent_pbe0_with_vibrations": 10.703}, "cations": {"B": {"anions_around": 2.978, "median_bond_angstrom": 1.367}, "Si": {"anions_around": 4.0, "median_bond_angstrom": 1.62}}, "largest_force_left_ev_angstrom": 0.104, "structure_from_learned_potential": {"lattice_angstrom": [[12.316, 0.0, 0.0], [0.0, 12.316, 0.0], [0.0, 0.0, 12.316]], "sites_fractional": [["O", 0.0422, 0.492, 0.691], ["O", 0.444, 0.6439, 0.3643], ["O", 0.2953, 0.3679, 0.8321], ["O", 0.8454, 0.9249, 0.5296], ["B", 0.8209, 0.9, 0.4238], ["O", 0.9831, 0.2001, 0.6614], ["O", 0.1061, 0.5001, 0.4825], ["O", 0.1109, 0.6355, 0.186], ["O", 0.5135, 0.7177, 0.9462], ["B", 0.6926, 0.6926, 0.8306], ["O", 0.6862, 0.4748, 0.4905], ["B", 0.4373, 0.783, 0.2098], ["Si", 0.7558, 0.4133, 0.1991], ["B", 0.3781, 0.581, 0.4256], ["B", 0.0884, 0.36, 0.9771], ["B", 0.5282, 0.6921, 0.4244], ["O", 0.1032, 0.6351, 0.8179], ["O", 0.2194, 0.9705, 0.5162], ["B", 0.9377, 0.1173, 0.721], ["B", 0.3986, 0.8739, 0.32], ["O", 0.3128, 0.5491, 0.8989], ["O", 0.5014, 0.8419, 0.2853], ["O", 0.0754, 0.2624, 0.9236], ["O", 0.3916, 0.0496, 0.951], ["B", 0.6022, 0.1915, 0.4793], ["B", 0.1873, 0.6682, 0.111], ["O", 0.6782, 0.1185, 0.2796], ["O", 0.5284, 0.242, 0.2666], ["O", 0.9536, 0.1232, 0.0294], ["O", 0.0808, 0.8364, 0.807], ["O", 0.4982, 0.1713, 0.444], ["B", 0.528, 0.7794, 0.8556], ["O", 0.9865, 0.6746, 0.3229], ["O", 0.9733, 0.3302, 0.3654], ["Si", 0.0474, 0.4277, 0.5761], ["B", 0.2021, 0.5519, 0.493], ["O", 0.2269, 0.136, 0.1905], ["B", 0.1282, 0.0268, 0.547], ["O", 0.9145, 0.1367, 0.8266], ["O", 0.2338, 0.587, 0.5951], ["B", 0.7383, 0.7399, 0.0317], ["B", 0.9106, 0.4156, 0.9271], ["O", 0.2697, 0.5672, 0.4052], ["O", 0.1746, 0.371, 0.0472], ["O", 0.6458, 0.7213, 0.0891], ["O", 0.3211, 0.1817, 0.8333], ["B", 0.7058, 0.0652, 0.3731], ["O", 0.0136, 0.4408, 0.9628], ["B", 0.3203, 0.535, 0.009], ["O", 0.1925, 0.7765, 0.0816], ["O", 0.6623, 0.4576, 0.8992], ["O", 0.1981, 0.0077, 0.3306], ["B", 0.9055, 0.8393, 0.0421], ["O", 0.259, 0.5934, 0.0773], ["B", 0.7471, 0.5128, 0.8528], ["O", 0.5098, 0.9221, 0.0582], ["O", 0.4131, 0.2894, 0.9646], ["B", 0.2606, 0.9731, 0.4148], ["O", 0.3665, 0.939, 0.4001], ["O", 0.8535, 0.4938, 0.8739], ["B", 0.3286, 0.4731, 0.8213], ["B", 0.6531, 0.4279, 0.0059], ["O", 0.632, 0.6649, 0.4053], ["O", 0.747, 0.7244, 0.9222], ["O", 0.9214, 0.9425, 0.08], ["O", 0.0605, 0.3329, 0.1951], ["O", 0.423, 0.5407, 0.5209], ["B", 0.0314, 0.8725, 0.8994], ["B", 0.4339, 0.9217, 0.744], ["O", 0.0835, 0.8195, 0.2365], ["O", 0.826, 0.7779, 0.0877], ["B", 0.0702, 0.733, 0.7709], ["B", 0.6371, 0.2183, 0.2535], ["O", 0.7038, 0.2942, 0.211], ["O", 0.1803, 0.9586, 0.1434], ["O", 0.9102, 0.0193, 0.6799], ["B", 0.9288, 0.9756, 0.5792], ["Si", 0.7154, 0.565, 0.3975], ["O", 0.9249, 0.3994, 0.5382], ["B", 0.4557, 0.3784, 0.0169], ["B", 0.2033, 0.0325, 0.2225], ["B", 0.4517, 0.9783, 0.0002], ["O", 0.1466, 0.1283, 0.5867], ["O", 0.4568, 0.8876, 0.6419], ["O", 0.4589, 0.7157, 0.1285], ["O", 0.0291, 0.9803, 0.5313], ["Si", 0.3621, 0.5839, 0.6296], ["O", 0.9658, 0.8021, 0.956], ["O", 0.0402, 0.9788, 0.9314], ["O", 0.5637, 0.3745, 0.0413], ["B", 0.0818, 0.2139, 0.6131], ["B", 0.1551, 0.8508, 0.1563], ["O", 0.7607, 0.97, 0.3626], ["B", 0.9729, 0.3566, 0.2572], ["B", 0.896, 0.3529, 0.4423], ["O", 0.6133, 0.7591, 0.7872], ["O", 0.3791, 0.5011, 0.7271], ["O", 0.8343, 0.617, 0.4145], ["B", 0.9743, 0.0155, 0.0153], ["O", 0.2528, 0.3223, 0.2169], ["B", 0.4564, 0.7846, 0.6011], ["O", 0.4565, 0.8623, 0.8355], ["O", 0.3335, 0.8162, 0.2461], ["O", 0.7902, 0.3251, 0.4261], ["O", 0.886, 0.4053, 0.2096], ["O", 0.3979, 0.4664, 0.05], ["O", 0.0223, 0.6946, 0.675], ["O", 0.7186, 0.5966, 0.7838], ["O", 0.4033, 0.7051, 0.6594], ["B", 0.8923, 0.7031, 0.3733], ["B", 0.5409, 0.7241, 0.0539], ["B", 0.367, 0.0831, 0.8462], ["O", 0.8562, 0.807, 0.3763], ["B", 0.2785, 0.2188, 0.2451], ["O", 0.7345, 0.4549, 0.0758], ["O", 0.6236, 0.2946, 0.5167], ["O", 0.6802, 0.1123, 0.4721], ["O", 0.351, 0.1956, 0.3258], ["O", 0.5054, 0.7657, 0.5045], ["O", 0.7074, 0.5032, 0.2814], ["O", 0.872, 0.3111, 0.939], ["O", 0.1163, 0.3162, 0.59], ["B", 0.1624, 0.3438, 0.1545], ["B", 0.459, 0.2033, 0.3456], ["O", 0.3869, 0.0216, 0.7571], ["Si", 0.9546, 0.208, 0.9282], ["B", 0.0546, 0.5953, 0.7229], ["B", 0.3416, 0.2801, 0.8803], ["B", 0.701, 0.3655, 0.4819], ["B", 0.059, 0.7113, 0.249]]}, "structure_after_r2scan": {"lattice_angstrom": [[12.788, 0.417, 0.022], [0.417, 12.089, -0.499], [0.022, -0.499, 13.187]], "sites_fractional": [["O", 0.9801, 0.534, 0.6726], ["O", 0.4321, 0.601, 0.4033], ["O", 0.3539, 0.4168, 0.8125], ["O", 0.8881, 0.9926, 0.492], ["B", 0.8575, 0.9196, 0.4158], ["O", 0.0131, 0.2273, 0.7064], ["O", 0.0931, 0.5193, 0.5023], ["O", 0.0915, 0.5968, 0.2001], ["O", 0.4582, 0.7619, 0.937], ["B", 0.6698, 0.6968, 0.8445], ["O", 0.7091, 0.4676, 0.4698], ["B", 0.3989, 0.7544, 0.1978], ["Si", 0.7906, 0.3938, 0.1902], ["B", 0.3653, 0.5596, 0.4679], ["B", 0.0645, 0.3302, 0.9984], ["B", 0.5226, 0.6503, 0.4339], ["O", 0.0919, 0.6101, 0.8127], ["O", 0.25, 0.0126, 0.5115], ["B", 0.9689, 0.1297, 0.7245], ["B", 0.3788, 0.8208, 0.3241], ["O", 0.3031, 0.5688, 0.9335], ["O", 0.4707, 0.802, 0.2665], ["O", 0.0405, 0.2229, 0.9721], ["O", 0.4861, 0.1086, 0.9075], ["B", 0.6107, 0.1912, 0.4262], ["B", 0.1673, 0.6266, 0.1348], ["O", 0.7265, 0.11, 0.256], ["O", 0.5642, 0.2021, 0.2103], ["O", 0.8644, 0.1278, 0.0059], ["O", 0.0579, 0.7882, 0.9202], ["O", 0.5161, 0.1756, 0.3804], ["B", 0.4989, 0.7953, 0.8499], ["O", 0.9506, 0.6476, 0.3109], ["O", 0.9812, 0.3297, 0.359], ["Si", 0.027, 0.452, 0.5791], ["B", 0.1883, 0.5609, 0.5185], ["O", 0.2356, 0.086, 0.1848], ["B", 0.1577, 0.0688, 0.5414], ["O", 0.9362, 0.1147, 0.82], ["O", 0.2106, 0.6141, 0.6116], ["B", 0.6751, 0.7571, 0.0347], ["B", 0.9128, 0.4088, 0.9152], ["O", 0.2622, 0.5497, 0.4421], ["O", 0.1468, 0.3478, 0.0606], ["O", 0.5835, 0.7203, 0.0686], ["O", 0.4165, 0.2327, 0.7921], ["B", 0.7337, 0.0568, 0.3434], ["O", 0.0085, 0.4183, 0.9602], ["B", 0.3173, 0.5306, 0.0278], ["O", 0.1679, 0.7353, 0.1121], ["O", 0.6865, 0.4957, 0.9294], ["O", 0.2202, 0.993, 0.3349], ["B", 0.8257, 0.8521, 0.0737], ["O", 0.2425, 0.5489, 0.101], ["B", 0.7628, 0.5317, 0.8689], ["O", 0.5692, 0.9558, 0.0057], ["O", 0.4913, 0.3502, 0.9204], ["B", 0.2741, 0.9637, 0.4176], ["O", 0.3581, 0.8857, 0.4099], ["O", 0.8664, 0.4999, 0.8745], ["B", 0.333, 0.5282, 0.8386], ["B", 0.6825, 0.4534, 0.0224], ["O", 0.6095, 0.6221, 0.3764], ["O", 0.7037, 0.7473, 0.9345], ["O", 0.815, 0.9654, 0.0742], ["O", 0.0936, 0.2959, 0.2234], ["O", 0.3978, 0.5364, 0.5648], ["B", 0.9839, 0.849, 0.9792], ["B", 0.4706, 0.9378, 0.7232], ["O", 0.0552, 0.7883, 0.2539], ["O", 0.7438, 0.7967, 0.1048], ["B", 0.0362, 0.7094, 0.8479], ["B", 0.6716, 0.1996, 0.2207], ["O", 0.723, 0.2876, 0.1952], ["O", 0.1515, 0.9221, 0.1766], ["O", 0.9512, 0.0492, 0.651], ["B", 0.9694, 0.0233, 0.5496], ["Si", 0.7221, 0.5571, 0.3857], ["O", 0.927, 0.4007, 0.523], ["B", 0.4943, 0.4184, 0.0081], ["B", 0.2039, 0.9987, 0.233], ["B", 0.5279, 0.027, 0.9556], ["O", 0.1619, 0.1633, 0.603], ["O", 0.4928, 0.8828, 0.6314], ["O", 0.4034, 0.7251, 0.0983], ["O", 0.0659, 0.0278, 0.5064], ["Si", 0.3326, 0.6217, 0.6481], ["O", 0.9162, 0.7948, 0.0361], ["O", 0.9746, 0.9624, 0.9801], ["O", 0.588, 0.4273, 0.0573], ["B", 0.0919, 0.2464, 0.6412], ["B", 0.1272, 0.8152, 0.1834], ["O", 0.7924, 0.9581, 0.3426], ["B", 0.9947, 0.3293, 0.2561], ["B", 0.9063, 0.3453, 0.4323], ["O", 0.5818, 0.7383, 0.7986], ["O", 0.3436, 0.6004, 0.7654], ["O", 0.8057, 0.6464, 0.4194], ["B", 0.8854, 0.0191, 0.022], ["O", 0.2704, 0.2716, 0.1728], ["B", 0.4633, 0.782, 0.5914], ["O", 0.4526, 0.8877, 0.8111], ["O", 0.3093, 0.7628, 0.2613], ["O", 0.8106, 0.3011, 0.4198], ["O", 0.9157, 0.3582, 0.1917], ["O", 0.4079, 0.4728, 0.0527], ["O", 0.9491, 0.7069, 0.7834], ["O", 0.7281, 0.6068, 0.802], ["O", 0.3757, 0.7423, 0.6325], ["B", 0.8819, 0.7041, 0.3795], ["B", 0.4853, 0.7371, 0.0322], ["B", 0.4564, 0.1298, 0.8087], ["O", 0.8927, 0.8115, 0.4141], ["B", 0.301, 0.1703, 0.2049], ["O", 0.7702, 0.4445, 0.0808], ["O", 0.6302, 0.2968, 0.463], ["O", 0.6835, 0.1033, 0.4299], ["O", 0.394, 0.1497, 0.2509], ["O", 0.5235, 0.7292, 0.5139], ["O", 0.7578, 0.4881, 0.2797], ["O", 0.8653, 0.3103, 0.9055], ["O", 0.1041, 0.3515, 0.6159], ["B", 0.1684, 0.3048, 0.1512], ["B", 0.4913, 0.1768, 0.2798], ["O", 0.4658, 0.0517, 0.7293], ["Si", 0.9279, 0.1924, 0.925], ["B", 0.0044, 0.6074, 0.7481], ["B", 0.4195, 0.3346, 0.8449], ["B", 0.7175, 0.3545, 0.4541], ["B", 0.0319, 0.6788, 0.2553]]}, "run_times": ["r²SCAN and HSE06 on the channel's crystal in our DFT code (8 atoms): 8 s on 16 vCPUs (Intel Xeon).", "melt, quench and vibrations of the glass with PET-MAD, 6 runs (130 atoms): 2,673 to 3,858 s each on 4 vCPUs (AMD EPYC).", "r²SCAN relaxation of the glass in our DFT code, 6 runs (130 atoms): 301 to 851 s each on 16 vCPUs (AMD EPYC).", "levels of the glass in our DFT code, once with HSE06 and twice with dielectric-dependent PBE0, 6 runs (130 atoms): 257 to 444 s each on 16 vCPUs (AMD EPYC).", "melt and quench of the insulator on the channel with PET-MAD, 10 runs (300 atoms): 633 to 1,899 s each on 16 vCPUs (AMD EPYC, Intel Xeon).", "r²SCAN relaxation of the stack in our DFT code, 10 runs (396 atoms): 309 to 630 s each on 16 vCPUs (Intel Xeon)."]}